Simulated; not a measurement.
{"formula": "YFeAl5", "space_group": "P4/mmm", "property": "altermagnetism and spin splitting", "method": {"name": "r²SCAN", "program": "dft", "known_error": "Its classing of a given order agreed with a second analysis for all 137 antiferromagnets in our tests, so it is as sure as the calculated order and structure."}, "notes": ["In the calculated order, spins are opposed in all of the Fe–Fe pairs at 4.22 Å and in none at 5.97 Å. The real crystal's pattern can be another.", "The remaining notes are on the crystal's structure and ground state.", "r²SCAN puts the magnetic metals Cr, Fe and Co too low in energy beside many of their compounds, so one that has been made can seem unstable, most of all where that element is among its competing phases.", "r²SCAN can give a metal moments that are too large, or that the real one lacks, and can choose the wrong order."], "values": {"is_altermagnet": false, "largest_spin_moment_within_a_sphere_μB": 1.73}, "structure": {"cell": {"a": 4.223, "c": 6.867}, "sites": [["Y", "1a", 0, 0, 0], ["Fe", "1b", 0, 0, 0.5], ["Al", "1c", 0.5, 0.5, 0], ["Al", "4i", 0, 0.5, 0.3114]], "relaxed_in": "r²SCAN", "starting_structure": "a calculated one from the Alexandria database"}, "ground_state": {"method": "r²SCAN", "program": "dft", "energy_above_hull_meV_per_atom": 37, "magnetic_order": "antiferromagnetic"}, "notes_on_the_results": {"notes": ["It isn't an altermagnet, since a translation takes one spin's atoms to the other's, which makes the two spins' bands the same at every k-point. None of the orders that were searched is one."]}}